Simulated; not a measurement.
{"formula": "SrIrAl2", "space_group": "R-3m", "property": "Bader charges", "method": {"name": "r²SCAN, with Bader's analysis of the density", "program": "our DFT code", "known_error": "In our tests on over 100 crystals, our DFT code's and VASP's mean charges of an element differed by 0.01 e in the median, and by about 0.3 e at most, in perchlorates, where our DFT code's match a calculation with all the electrons."}, "notes": ["A Bader charge is not an oxidation state: in a salt it's usually smaller, and in an alloy it also counts how the atoms share the space.", "Our own script averages the atoms' charges, and gives any maximum of the density on a bond between two like atoms of a non-metal or metalloid to those atoms.", "Electrons between the atoms, as in an electride, count as an atom's unless the density has a maximum there.", "The values leave out spin–orbit coupling."], "structure": {"cell": {"a": 4.291, "c": 16.988}, "sites": [["Sr", "3a", 0, 0, 0], ["Ir", "3b", 0, 0, 0.5], ["Al", "6c", 0, 0, 0.1943]], "relaxed_in": "r²SCAN", "starting_structure": "a calculated one from the Alexandria database"}, "values": {"mean_charges_e": {"Sr": 1.39, "Ir": -4.45, "Al": 1.53}, "mean_basin_volumes_Å3": {"Sr": 21.1, "Ir": 46.4, "Al": 11.4}}, "ground_state": {"method": "r²SCAN", "program": "our DFT code", "energy_above_hull_meV_per_atom": 26, "magnetic_order": "none"}, "notes_on_the_results": {"notes": ["The remaining notes are on the crystal's structure and ground state.", "The crystal lies 26 meV per atom above another structure of this formula, one built by analogy with a form of SrIrIn₂, in space group Cmcm."]}, "run_times": {"this_property": ["Our DFT code, r²SCAN single point with Bader charges (4 atoms, 2,560 k-points): 14 s on 4 vCPUs (Intel Xeon)."]}}